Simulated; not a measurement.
{"formula": "Sr3Pd3Au", "space_group": "C2/m", "property": "electric field gradients and quadrupole couplings", "method": {"name": "r²SCAN", "program": "our DFT code", "known_error": "These runs use's own PAW data, which differ from the ground state's."}, "notes": ["The gradients are for atoms at rest. Vzz is the tensor's principal value of largest size. A coupling is the size of eQVzz/h, for the isotope's tabulated quadrupole moment Q (Stone, IAEA, INDC(NDS)-0833, 2021). A site's number counts its element's sites in the structure's order.", "Spin–orbit coupling is left out, which can move the gradients at and beside Au. In our tests it moved some heavy elements' by next to nothing, and Bi's in Bi₂Se₃ by over half."], "caution": "Some of these results are doubtful; see the notes after them.", "structure": {"cell": {"a": 11.309, "b": 4.428, "c": 15.817, "beta": 111.6}, "sites": [["Sr", "4i", 0.0667, 0, 0.399], ["Sr", "4i", 0.1006, 0, 0.9245], ["Sr", "4i", 0.2556, 0, 0.2254], ["Pd", "4i", 0.3835, 0, 0.4419], ["Pd", "4i", 0.3909, 0, 0.9248], ["Pd", "4i", 0.4609, 0, 0.7766], ["Au", "4i", 0.2439, 0, 0.6267]], "relaxed_in": "r²SCAN", "starting_structure": "a calculated one from the Alexandria database"}, "values": {"sites": {"Sr1": {"Vzz_1e21_V_per_m2": 3.67, "asymmetry": 0.48, "isotope": "87Sr", "quadrupole_coupling_size_MHz": 27.1, "highest_NQR_line_MHz": 4.43}, "Sr2": {"Vzz_1e21_V_per_m2": -2.82, "asymmetry": 0.44, "isotope": "87Sr", "quadrupole_coupling_size_MHz": 20.8, "highest_NQR_line_MHz": 3.42}, "Sr3": {"Vzz_1e21_V_per_m2": 1.39, "asymmetry": 0.72, "isotope": "87Sr", "quadrupole_coupling_size_MHz": 10.2, "highest_NQR_line_MHz": 1.63}, "Pd1": {"Vzz_1e21_V_per_m2": 5.94, "asymmetry": 0.28, "isotope": "105Pd", "quadrupole_coupling_size_MHz": 94.8, "highest_NQR_line_MHz": 28.0}, "Pd2": {"Vzz_1e21_V_per_m2": 7.04, "asymmetry": 0.42, "isotope": "105Pd", "quadrupole_coupling_size_MHz": 112, "highest_NQR_line_MHz": 32.6}, "Pd3": {"Vzz_1e21_V_per_m2": 5.55, "asymmetry": 0.94, "isotope": "105Pd", "quadrupole_coupling_size_MHz": 88.6, "highest_NQR_line_MHz": 23.7}, "Au": {"Vzz_1e21_V_per_m2": 26.7, "asymmetry": 0.21, "Vzz_axis": "at 88° to its shortest bond (to Pd)", "isotope": "197Au", "quadrupole_coupling_size_MHz": 354, "highest_NQR_line_MHz": 178}}}, "ground_state": {"method": "r²SCAN", "program": "our DFT code", "energy_above_hull_meV_per_atom": 76, "magnetic_order": "none"}, "notes_on_the_results": {"notes": ["By Löwdin's projections in our DFT code, Au's d orbitals hold 9.70 electrons, and dxy + dx²−y² − (dxz + dyz)/2 − dz² is −0.02, with z along the axis of Vzz. These counts move charge from anions to cations, so they compare only between sites with like neighbours, and to about 0.03 electron. A positive imbalance makes Vzz more positive, but uneven p orbitals, which aren't counted, often outweigh it.", "The gradient at Pd1, Pd2 and Pd3 is what is left of large parts that cancel. In our repeats of gradients over 0.3 × 10²¹ V/m² that passed our other checks, our DFT code's and VASP's sizes differed by over a quarter at 3 of 36 sites of Pd.", "The gradient at Au is less sure than the known error says. Those of linear gold(I) were 11 to 38% too small, and those of square-planar gold(III) up to 1.9 mm/s off, most of all where the measured one is near zero.", "At Sr1, Sr2, Sr3, Pd1, Pd2 and Pd3, a coarser mesh of k-points may change the gradient by up to a quarter, or by 0.04 × 10²¹ V/m² where it is small.", "Where the asymmetry is near 1, Vzz's sign and axis say little."]}, "run_times": {"this_property": ["Our DFT code, r²SCAN single point with electric field gradients (14 atoms, 576 k-points): 85 s on 16 vCPUs (Intel Xeon).", "Our DFT code, r²SCAN single point with electric field gradients on a coarser k-mesh as a check (14 atoms, 288 k-points): 2.4 min on 4 vCPUs (Intel Xeon).", "Our DFT code, r²SCAN single point (14 atoms, 288 k-points): 51 s on 16 vCPUs (Intel Xeon).", "Together these used 46 vCPU-minutes."]}}